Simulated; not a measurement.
{"formula": "CoMn5O12", "space_group": "C2/m", "property": "Bader charges", "method": {"name": "r²SCAN+U+rVV10 (U = 2.3 eV on Co and 1.7 eV on Mn), with Bader's analysis of the density", "program": "our DFT code", "known_error": "In our tests on over 100 crystals, our DFT code's and VASP's mean charges of an element differed by 0.01 e in the median, and by about 0.3 e at most, in perchlorates, where our DFT code's match a calculation with all the electrons."}, "notes": ["Sites are numbered by element in the order of the structure's list, and are given only where an element's atoms differ by 0.05 e or more.", "A Bader charge is not an oxidation state: in a salt it's usually smaller, and in an alloy it also counts how the atoms share the space.", "Our own script averages the atoms' charges, and gives any maximum of the density on a bond between two like atoms of a non-metal or metalloid to those atoms.", "The remaining notes are on the crystal's structure and ground state.", "In our tests on oxides, the gap in r²SCAN with a U missed measured ones by 0.5 eV on average, and was about as often too wide as too narrow.", "r²SCAN+U+rVV10 can choose the wrong magnetic order, or give one to a crystal that really has none."], "structure": {"cell": {"a": 4.944, "b": 8.564, "c": 8.955, "beta": 79.4}, "sites": [["Co", "2a", 0, 0, 0], ["Mn", "2d", 0, 0.5, 0.5], ["Mn", "4g", 0, 0.3333, 0], ["Mn", "4h", 0, 0.1667, 0.5], ["O", "4i", 0.2028, 0, 0.3922], ["O", "4i", 0.3663, 0, 0.8933], ["O", "8j", 0.1298, 0.1654, 0.1067], ["O", "8j", 0.2025, 0.3332, 0.3921]], "relaxed_in": "r²SCAN+U+rVV10 (U = 2.3 eV on Co and 1.7 eV on Mn)", "starting_structure": "a calculated one from the Alexandria database"}, "values": {"mean_charges_e": {"Co": 1.68, "Mn": 2.0, "O": -0.97}, "charges_of_unlike_sites_e": {"O1": -1.0, "O2": -0.95, "O3": -0.95, "O4": -1.0}, "mean_basin_volumes_Å3": {"Co": 6.9, "Mn": 6.8, "O": 12.1}}, "ground_state": {"method": "r²SCAN+U+rVV10", "program": "our DFT code", "energy_above_hull_meV_per_atom": 97, "magnetic_order": "ferromagnetic"}, "run_times": {"this_property": ["Our DFT code, r²SCAN+U+rVV10 single point with Bader charges (18 atoms, 256 k-points, spin-polarised): 53 s on 16 vCPUs (AMD EPYC)."]}}